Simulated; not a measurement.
{"material": "amorphous Si₇₇Zn₂₃ oxide", "family": "silicate glasses and oxynitrides", "design": {"base": "Si", "second": "Zn", "second_percent": 23, "third": null, "third_percent": 0, "fourth": null, "fourth_percent": 0, "nitrogen": 0}, "nominal_atomic_percent": {"O": 63.9, "Si": 27.8, "Zn": 8.3}, "method": "One cell of this glass, which learned potentials quenched from the melt and DFT then relaxed. One cell's values scatter about the glass's. Springs kept the hot anions from pairing. So fast a quench leaves more disorder than a real glass has, and the composition may really crystallise or unmix. VASP then calculated the cells in r²SCAN+rVV10 at one k-point, without spin. A learned potential proposes how the ions follow a strain or a field, and directions in which it slides are pinned. That can leave one cell's modulus a fifth too high. The moduli are Voigt's averages, an upper bound. Neighbours are counted within 1.32 times the cation's usual distance to its three nearest anions, and their means are over the cations. The mean bond length averages each kind of bond's median. The formation energy is from the elements' crystals and molecules, with no correction. The electrons' responses are plain r²SCAN's. The spectrum is of independent electrons on a finer mesh, with the empty bands raised by HSE06's shift. Tauc's line is fitted where α is 30,000 to 200,000 per cm, and no gap is given where it ends well below the cells' lowest transitions. The index is at 633 nm, from ε∞ in a finite field, with that spectrum's dispersion.", "check_against_measurements": {"summary": "Against measurements on dense films and bulk glasses of oxides and oxynitrides, this method's mean error, and its root-mean-square error in a change, were: density 1% low and 5% (45 cases); Young's modulus 18% low and 21% (29 cases); index 1% high and 3% (34 cases); dielectric constant κ 3% low and 37% (76 cases); Tauc gap 13% low and 23% (31 cases, and 1 with no value). Over amorphous materials of all sorts, they were 1% high and 2% for 50 bond lengths, and 1% high and 13% for 53 coordination numbers. No formation energy or thermal conductivity was compared.", "properties": {"density": {"bar": "met", "least_change_taken_as_resolved": "12%"}, "Young's modulus": {"bar": "missed, with an error in a change of 21% (23% among films), against a bar of 11% and 64% for predicting no change", "least_change_taken_as_resolved": "26%"}, "refractive index": {"bar": "missed, with an error in a change of 4.1% among films, against a bar of 3.5% and 19% for predicting no change", "least_change_taken_as_resolved": "7%"}, "dielectric constant κ": {"bar": "missed, with an error in a change of 37% (45% among films), against a bar of 15% and 90% for predicting no change", "least_change_taken_as_resolved": "45%"}, "Tauc gap": {"bar": "missed, with an error in a change of 23%, against a bar of 9% and 39% for predicting no change", "least_change_taken_as_resolved": "26%"}, "mean bond length": {"bar": "missed, with an error in a change of 2.7% among films, against a bar of 2% and 22% for predicting no change", "least_change_taken_as_resolved": "4%"}, "mean coordination number": {"bar": "missed, with an error in a change of 13% (15% among films), against a bar of 10% and 69% for predicting no change", "least_change_taken_as_resolved": "17%"}}}, "atoms_in_the_cell": {"O": 64, "Si": 28, "Zn": 8}, "density_g_per_cm3": 2.528, "youngs_modulus_gpa": 66.636, "mean_coordination": 3.972, "mean_bond_length_angstrom": 1.697, "formation_energy_ev_per_atom": -2.731, "bulk_modulus_gpa": 42.479, "shear_modulus_gpa": 26.901, "failures": [], "structure_from_the_learned_potential": {"cubic_cell_side_angstrom": 11.578, "positions_angstrom": {"O": [[3.496, 1.076, 3.914], [10.719, 4.023, 7.35], [2.853, 4.966, 1.712], [10.32, 4.405, 4.791], [3.373, 3.591, 11.066], [8.006, 2.111, 11.211], [9.611, 6.136, 11.149], [3.161, 2.037, 6.324], [5.67, 9.459, 6.591], [6.968, 11.553, 0.63], [8.662, 6.635, 8.659], [5.379, 4.86, 5.815], [6.256, 8.438, 4.219], [11.304, 0.155, 3.145], [8.139, 9.727, 5.66], [0.992, 9.602, 4.271], [7.159, 2.236, 2.138], [5.099, 7.235, 2.076], [11.124, 2.879, 9.841], [1.308, 0.436, 5.281], [7.725, 4.871, 6.854], [5.719, 9.746, 1.971], [4.691, 8.176, 9.969], [10.318, 5.312, 2.294], [9.775, 6.386, 6.378], [8.129, 4.411, 9.871], [4.44, 5.509, 9.659], [7.336, 3.928, 4.285], [10.489, 10.898, 5.51], [3.339, 4.601, 4.269], [4.698, 0.632, 1.645], [0.954, 3.857, 0.294], [9.22, 0.703, 1.581], [9.918, 3.715, 0.391], [1.962, 6.697, 3.271], [4.204, 10.419, 8.585], [7.303, 7.414, 6.445], [3.497, 6.871, 5.727], [4.071, 3.029, 8.612], [1.874, 8.547, 1.21], [0.613, 5.247, 9.08], [0.687, 5.797, 5.963], [7.047, 6.818, 10.693], [7.874, 5.37, 1.31], [0.243, 8.187, 10.675], [0.913, 4.171, 3.307], [1.451, 2.938, 8.112], [4.853, 10.521, 11.148], [3.039, 4.615, 6.891], [3.706, 11.104, 6.075], [5.858, 3.391, 10.456], [2.503, 9.591, 10.399], [2.68, 6.982, 11.07], [11.428, 1.578, 0.734], [3.684, 8.967, 3.488], [2.727, 7.301, 8.493], [5.875, 0.392, 7.383], [2.175, 11.483, 1.863], [8.467, 0.505, 6.876], [2.77, 2.424, 1.761], [6.773, 2.498, 6.202], [8.367, 0.357, 4.264], [10.384, 2.646, 2.927], [7.429, 2.13, 8.691]], "Si": [[10.885, 4.14, 3.319], [2.894, 0.75, 5.375], [2.206, 5.126, 3.254], [8.881, 11.171, 5.559], [10.639, 1.217, 2.137], [4.072, 9.695, 10.01], [4.858, 10.733, 7.153], [7.831, 1.268, 1.002], [2.916, 3.102, 7.477], [0.227, 11.018, 4.556], [8.255, 6.01, 10.088], [4.436, 3.907, 9.919], [6.779, 4.091, 5.81], [2.48, 3.653, 0.799], [0.149, 3.769, 8.605], [3.241, 0.962, 2.298], [6.836, 8.781, 5.709], [8.336, 6.365, 7.08], [5.501, 10.998, 0.962], [7.158, 1.347, 7.318], [5.176, 8.638, 3.02], [1.721, 8.414, 11.196], [9.449, 5.156, 0.931], [3.842, 5.329, 5.635], [10.822, 5.159, 6.143], [3.653, 6.934, 9.71], [11.252, 2.944, 11.459], [7.369, 2.995, 10.039]], "Zn": [[7.697, 2.001, 4.057], [1.998, 9.817, 2.6], [7.168, 4.098, 2.42], [2.372, 8.023, 4.669], [6.33, 6.894, 0.743], [1.751, 6.269, 7.385], [3.093, 7.094, 1.629], [11.4, 6.524, 10.132]]}}, "structure_relaxed_by_dft": {"cubic_cell_side_angstrom": 11.53, "positions_angstrom": {"O": [[3.474, 1.029, 3.919], [10.637, 3.954, 7.36], [2.815, 4.988, 1.746], [10.249, 4.296, 4.816], [3.428, 3.549, 11.113], [8.061, 2.055, 11.091], [9.558, 6.123, 11.123], [3.207, 2.017, 6.322], [5.645, 9.396, 6.563], [6.948, 11.504, 0.592], [8.696, 6.614, 8.61], [5.4, 4.901, 5.649], [6.188, 8.349, 4.191], [11.297, 0.149, 3.159], [8.066, 9.722, 5.536], [1.013, 9.574, 4.288], [7.247, 2.235, 2.079], [5.03, 7.225, 2.001], [11.104, 2.831, 9.822], [1.289, 0.465, 5.316], [7.702, 4.863, 6.812], [5.687, 9.75, 1.998], [4.647, 8.135, 10.025], [10.166, 5.275, 2.337], [9.795, 6.34, 6.338], [8.164, 4.382, 9.794], [4.403, 5.48, 9.681], [7.411, 3.964, 4.22], [10.45, 10.838, 5.529], [3.245, 4.568, 4.289], [4.713, 0.706, 1.655], [0.968, 3.88, 0.285], [9.235, 0.622, 1.51], [9.884, 3.702, 0.41], [1.851, 6.679, 3.307], [4.2, 10.343, 8.573], [7.33, 7.403, 6.402], [3.445, 6.853, 5.715], [4.077, 2.981, 8.647], [1.722, 8.506, 1.216], [0.61, 5.213, 9.045], [0.734, 5.619, 5.951], [6.992, 6.774, 10.572], [7.761, 5.327, 1.24], [0.178, 8.183, 10.555], [0.843, 4.122, 3.255], [1.471, 2.928, 8.066], [4.79, 10.51, 11.143], [3.145, 4.595, 6.914], [3.646, 11.004, 6.074], [5.899, 3.408, 10.458], [2.462, 9.566, 10.388], [2.594, 6.957, 11.036], [11.438, 1.604, 0.788], [3.625, 8.908, 3.433], [2.729, 7.277, 8.457], [5.809, 0.399, 7.313], [2.208, 11.442, 1.797], [8.397, 0.515, 6.811], [2.735, 2.454, 1.843], [6.706, 2.523, 6.14], [8.436, 0.413, 4.195], [10.233, 2.591, 2.942], [7.359, 2.136, 8.613]], "Si": [[10.769, 4.095, 3.321], [2.885, 0.734, 5.387], [2.119, 5.111, 3.278], [8.846, 11.145, 5.504], [10.608, 1.174, 2.134], [4.035, 9.661, 10.013], [4.827, 10.661, 7.13], [7.859, 1.239, 0.942], [2.957, 3.08, 7.479], [0.235, 10.978, 4.588], [8.24, 5.984, 10.025], [4.454, 3.878, 9.939], [6.784, 4.096, 5.725], [2.473, 3.661, 0.843], [0.158, 3.724, 8.584], [3.241, 0.979, 2.3], [6.802, 8.738, 5.655], [8.349, 6.343, 7.036], [5.482, 10.993, 0.979], [7.086, 1.366, 7.235], [5.13, 8.594, 2.982], [1.634, 8.392, 11.145], [9.353, 5.131, 0.933], [3.841, 5.319, 5.604], [10.787, 5.064, 6.143], [3.609, 6.902, 9.707], [11.226, 2.944, 11.433], [7.385, 2.977, 9.97]], "Zn": [[8.057, 2.142, 3.931], [1.961, 9.804, 2.568], [7.017, 4.074, 2.367], [2.322, 8.027, 4.673], [6.248, 6.864, 0.661], [1.784, 6.22, 7.339], [2.996, 7.089, 1.652], [11.31, 6.498, 10.052]]}}, "run_times": ["melt and quench on the learned potential PET-MAD-S 1.6 (with VASP's single points, to correct its pressure), 6 runs (100 to 102 atoms): 5,535 to 7,750 s each on 4 vCPUs (AMD EPYC).", "r²SCAN+rVV10 relaxation in VASP, 6 runs (100 to 102 atoms): 490 to 3,012 s each on 16 vCPUs (AMD EPYC).", "r²SCAN response to a field in VASP, 4 runs (100 to 102 atoms): 1,137 to 1,739 s each on 16 vCPUs (AMD EPYC).", "r²SCAN response to a field in VASP (again, by damped steps, as the Born charges had missed their sum rule), 3 runs (100 to 102 atoms): 1,058 to 3,068 s each on 16 vCPUs (AMD EPYC, Intel Xeon).", "r²SCAN+rVV10 force constants in VASP, 4 runs (100 to 102 atoms): 1,369 to 2,055 s each on 16 vCPUs (AMD EPYC, Intel Xeon).", "r²SCAN+rVV10 elastic constants in VASP, 6 runs (100 to 102 atoms): 1,628 to 2,989 s each on 16 vCPUs (AMD EPYC).", "HSE06 levels in VASP, 4 runs (100 to 102 atoms): 211 to 262 s each on 16 vCPUs (AMD EPYC, Intel Xeon).", "r²SCAN optical spectrum in VASP, 4 runs (100 to 102 atoms): 420 to 949 s each on 16 vCPUs (AMD EPYC, Intel Xeon)."]}